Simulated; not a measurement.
{"formula": "La2BiO5", "space_group": "P2_1/c", "property": "Seebeck coefficient against doping and temperature", "of": {"carriers": "holes"}, "method": {"name": "Boltzmann equation at a constant relaxation time, on HSE06's bands with spin–orbit coupling, as our own script fitted them to its levels and r²SCAN's", "program": "The DFT code and BoltzTraP2 26.3.1", "known_error": "In our tests on five undoped semimetals at 300 K, it had the wrong sign in two, and missed the measured coefficients by 8 to 79 μV/K, while it gave another, Fe₂VAl, a false gap of about 1 eV. In later tests with the DFT code on ScAs and WSi₂, whose bands overlap by over 1 eV, it had the right signs, and missed their small coefficients by up to 7 μV/K. In our tests on 16 doped crystals with gaps under 1 eV in r²SCAN, it missed 66 measured coefficients by 20 μV/K in the median, and nine in ten by under 70. Our checks add no k-points between the lines that a note describes, so a value can occasionally be off by several times what they show, above all where many bands cross near an edge, as in a supercell."}, "notes": ["Each mass is that of one parabolic band with as many holes and the same conductivity or Seebeck coefficient. Those are of the holes alone, and count the undoped crystal's own among them.", "While one sign of carrier conducts, the coefficient depends on how the relaxation time changes with energy, and not on its length. The second set of values has scattering in proportion to the density of states, which in doped crystals missed measurements by more, nearly always falling short, and sometimes had the wrong sign.", "Doping only moves the Fermi level in the static crystal's bands, which is crude at 10²¹ per cm³. Phonon drag and polarons are left out, and whether the crystal can be so doped or so heated isn't calculated."], "caution": "Some of these results are doubtful; see the notes after them.", "values": {"net_doping_per_cm3": [1e+18, 1e+19, 1e+20, 1e+21], "seebeck_coefficient_microvolt_per_K": {"300 K": [18, 188, 141, 32], "600 K": [-4, 15, 125, 55], "900 K": [-5, 0, 46, 74]}, "seebeck_coefficient_with_scattering_by_density_of_states_microvolt_per_K": {"300 K": [56, 165, 94, -3], "600 K": [28, 39, 95, 21], "900 K": [14, 17, 44, 46]}, "seebeck_coefficient_by_axis_microvolt_per_K": {"best conducting": {"300 K": [4, 180, 140, 28], "600 K": [-18, 1, 116, 48], "900 K": [-21, -16, 31, 65]}, "second": {"300 K": [104, 234, 151, 47], "600 K": [70, 88, 169, 82], "900 K": [69, 74, 115, 105]}, "third": {"300 K": [96, 198, 121, null], "600 K": [null, 113, 152, null], "900 K": [null, null, 128, null]}}, "conductivity_over_relaxation_time_1e18_per_ohm_m_s": {"300 K": [0.71, 0.96, 6.0, 31], "600 K": [4.5, 4.6, 6.2, 28], "900 K": [9.4, 9.4, 9.8, 25]}, "conductivity_over_relaxation_time_by_axis_1e18_per_ohm_m_s": {"best conducting": {"300 K": [1.8, 2.4, 15, 74], "600 K": [12, 12, 15, 64], "900 K": [23, 23, 24, 56]}, "second": {"300 K": [0.27, 0.41, 2.8, 19], "600 K": [1.9, 1.9, 3.0, 18], "900 K": [4.2, 4.2, 4.8, 16]}, "third": {"300 K": [0.049, 0.072, 0.42, 1.8], "600 K": [null, 0.24, 0.37, null], "900 K": [null, null, 0.49, null]}}, "undoped_seebeck_coefficient_microvolt_per_K": {"300 K": -10, "600 K": -6, "900 K": -6}, "undoped_seebeck_coefficient_with_scattering_by_density_of_states_microvolt_per_K": {"300 K": 34, "600 K": 27, "900 K": 14}, "undoped_seebeck_coefficient_by_axis_microvolt_per_K": {"best conducting": {"300 K": -25, "600 K": -20, "900 K": -21}, "second": {"300 K": 77, "600 K": 68, "900 K": 68}, "third": {"300 K": 77, "600 K": null, "900 K": null}}, "undoped_conductivity_over_relaxation_time_1e18_per_ohm_m_s": {"300 K": 0.71, "600 K": 4.5, "900 K": 9.4}, "undoped_conductivity_over_relaxation_time_by_axis_1e18_per_ohm_m_s": {"best conducting": {"300 K": 1.8, "600 K": 12, "900 K": 23}, "second": {"300 K": 0.26, "600 K": 1.8, "900 K": 4.2}, "third": {"300 K": 0.048, "600 K": null, "900 K": null}}, "undoped_carriers_of_each_sign_per_cm3": {"300 K": 5.2e+18, "600 K": 4.8e+19, "900 K": 1.3e+20}, "fermi_level_below_the_valence_band_top_eV": {"300 K": [-0.05, -0.03, 0.04, 0.21], "600 K": [-0.04, -0.04, 0.01, 0.2], "900 K": [-0.04, -0.04, -0.01, 0.18]}, "conductivity_mass_in_electron_masses": {"300 K": [0.42, 0.42, 0.47, 0.9], "600 K": [0.58, 0.58, 0.61, 1.0], "900 K": [0.78, 0.79, 0.81, 1.2]}, "seebeck_mass_in_electron_masses": {"300 K": [1.2, 1.2, 1.2, 1.1], "600 K": [1.2, 1.2, 1.2, 0.95], "900 K": [1.1, 1.1, 1.1, 0.94]}, "highest_power_factor_over_relaxation_time_1e10_W_per_m_K2_s": {"300 K": 12, "600 K": 18, "900 K": 17}, "doping_at_that_power_factor_per_cm3": {"300 K": 9e+19, "600 K": 3e+20, "900 K": 6e+20}, "seebeck_coefficient_at_that_power_factor_microvolt_per_K": {"300 K": 149, "600 K": 120, "900 K": 95}, "with_a_coefficient_of_at_least_100_microvolt_per_K": {"highest_power_factor_over_relaxation_time_1e10_W_per_m_K2_s": {"900 K": null}, "doping_at_that_power_factor_per_cm3": {"900 K": null}, "seebeck_coefficient_at_that_power_factor_microvolt_per_K": {"900 K": null}}, "gap_of_these_bands_eV": 0.11}, "structure": {"cell": {"a": 9.864, "b": 7.71, "c": 7.077, "beta": 106.83}, "sites": [["La", "4e", 0.0169, 0.1279, 0.24], ["La", "4e", 0.3573, 0.1294, 0.051], ["Bi", "4e", 0.3197, 0.6078, 0.0621], ["O", "4e", 0.0993, 0.626, 0.984], ["O", "4e", 0.1082, 0.1159, 0.9406], ["O", "4e", 0.2825, 0.1, 0.3512], ["O", "4e", 0.3287, 0.6787, 0.3731], ["O", "4e", 0.4472, 0.1052, 0.7547]], "relaxed_in": "r²SCAN", "starting_structure": "a calculated one from the Alexandria database"}, "ground_state": {"method": "r²SCAN", "program": "dft", "energy_above_hull_meV_per_atom": 82, "magnetic_order": "none"}, "notes_on_the_results": {"notes": ["The bands are r²SCAN's, corrected by a fit to HSE06's own levels at 36 k-points. Near the edges the fit misses a point that is left out of it by about 7 meV, on average.", "The bands have a gap of 0.11 eV, against a gap of 0.01 eV in r²SCAN with spin–orbit coupling. A narrow gap or an overlap can change much with the method, and these results with it. HSE06 places f bands only roughly, so these results would be unreliable if the narrow f bands of La lay near a band edge, which this calculation doesn't tell.", "Within 0.3 eV of their top, the valence bands have maxima at a point near k = (0.17, 0, −0.32) (2 valleys). Here k is in the reciprocal axes of the conventional cell. Valleys with a barrier of under 15 meV between them count as one. Where two bands cross, the interpolation can make the crossing look like a valley.", "The sums count the calculated bands' states within 1.2 eV of the band edges, with BoltzTraP2's limit on the Fermi function's argument (fd._FD_XMAX) set to 60. For the second set, our script finds the mean squared velocity at each energy in bins of 0.005 meV, on up to eight randomly shifted k-meshes.", "BoltzTraP2 interpolated the bands from 1,198 k-points that symmetry leaves distinct, and misses further points near the edges by about 1 meV. The crystal's lattice planes lie up to 9.4 Å apart, so each k-point near a band edge was put on a line of 12 across the zone, at right angles to those planes. As a check, the sums were repeated with lines of half as many, and with a Fourier series that is smoother from one line to the next, and on a coarser mesh of the interpolated bands, each time with other random shifts. That changes the given tables of Seebeck coefficients and conductivities by 5% or less, with a coefficient's size taken as at least 86 μV/K and at most 500. Any that it changes by over 5%, or doesn't give, is null, as is an axis's coefficient wherever its conductivity is. So is any mass or power factor that rests on one, or itself changes by over 10%, or whose best doping isn't settled. The values along an axis are null wherever it conducts under 2% as well as the best, since the fit's errors of a few meV can exceed the bands' own dispersion along it.", "If the real crystal has a gap, even HSE06 may leave it too narrow or closed, since the structure was relaxed without one, which can move the bonds that set it.", "The undoped crystal's own electrons and holes change the coefficient by 10 μV/K or more up to 10¹⁹ per cm³ at 300 K, up to 10²⁰ at 600 K and up to 10²⁰ at 900 K, and the second set's often at heavier doping and lower temperature too. Those values, of which some even have their sign reversed, hang on the gap, and on giving electrons and holes the same relaxation time.", "The undoped values hang on the gap, and the coefficient above all on the assumption that electrons and holes have the same relaxation time. At 300, 600 and 900 K the two sets disagree even in its sign, so the bands alone don't settle it.", "The values without an axis are for grains of all orientations side by side. In so low a symmetry the axes are the conductivity's principal ones, which are found anew at each doping and temperature. It can conduct under 5% as well along the third as it does at best, so the coefficient there is of little use, and a few carriers of the other sign can set it.", "The highest power factor is sought among the dopings of 10¹⁷ to 10²¹ per cm³ that give the coefficient the carriers' own sign, and leave the Fermi level within 0.5 eV of the gap. At 900 K its coefficient is under 100 μV/K in size, so the carriers' own conduction of heat would leave a poor thermoelectric.", "The remaining notes are on the crystal's structure and ground state.", "The ground state's bands, in r²SCAN, touch or overlap only slightly, and that functional can close a real gap."]}, "run_times": {"this_property": ["r²SCAN+SOC single point with band energies, 17 runs (32 atoms, 120 k-points): from 89 s (bands at 52 k-points) to 7.5 min (bands at 55 k-points) on 16 vCPUs, summing to 66 min.", "Gaussian-process model of a hybrid's correction to the bands, 3 runs: 1 to 2 s each on 4 vCPUs (AMD EPYC), summing to 5 s.", "HSE06+SOC single point with band energies, 5 runs (32 atoms, 12 k-points, bands at 6 k-points, light settings): 3.2 to 5.6 min each on 32 vCPUs (Intel Xeon), summing to 20 min.", "r²SCAN+SOC single point with band energies, 9 runs (32 atoms, 120 k-points): from 3.0 min to 26 min (both of those: bands at 60 k-points) on 16 vCPUs (Intel Xeon), summing to 74 min.", "BoltzTraP2, band interpolation and Boltzmann transport, 4 runs (32 atoms, 4 bands): from 14 s to 30 s (both of those: 1,198 irreducible k-points) on 4 vCPUs (AMD EPYC), summing to 92 s.", "BoltzTraP2, band interpolation and search for valleys (32 atoms, 4 bands, 667 irreducible k-points): 14 s on 4 vCPUs (AMD EPYC).", "Together these used 48 vCPU-hours."]}}